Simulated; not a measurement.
{"formula": "Ni13Ir3", "space_group": "Amm2", "property": "magnetic moments under pressure", "method": {"name": "r²SCAN, from cells of slightly less and more volume with the shape and atoms relaxed, at 0 K", "program": "dft", "known_error": "In our tests of r²SCAN on three strongly magnetic metals, the net moment's fall with pressure was within 12% of the measured one in two of them, but three times too small in YFe₂, and in 29 crystals whose d ln m/d ln V was 1 or more, another meta-GGA found no magnetic order in half, and typically differed by a factor of two in the rest."}, "notes": ["The values leave out spin–orbit coupling.", "The remaining notes are on the crystal's structure and ground state.", "The magnetic orders were compared without spin–orbit coupling, which is strong on Ir, and can change which is lowest.", "r²SCAN can give a metal moments that are too large, or that the real one lacks, and can choose the wrong order."], "structure": {"cell": {"a": 7.144, "b": 7.141, "c": 7.142}, "sites": [["Ni", "2a", 0, 0, 0], ["Ni", "2a", 0, 0, 0.4886], ["Ni", "2b", 0.5, 0, 0.4917], ["Ni", "4c", 0.2473, 0, 0.2485], ["Ni", "4d", 0, 0.2452, 0.2451], ["Ni", "4e", 0.5, 0.246, 0.2456], ["Ni", "8f", 0.2463, 0.2487, 0.495], ["Ir", "2b", 0.5, 0, 0.9997], ["Ir", "4c", 0.2456, 0, 0.7422]], "relaxed_in": "r²SCAN", "starting_structure": "a calculated one from the Alexandria database"}, "values": {"log_moment_slope_with_log_volume": 1.7, "hydrostatic_bulk_modulus_GPa": 232}, "ground_state": {"method": "r²SCAN", "program": "dft", "energy_above_hull_meV_per_atom": 27, "magnetic_order": "ferromagnetic"}, "notes_on_the_results": {"notes": ["With 2% less and more volume (steps of 0.02 in ln V), and the shape and atoms relaxed, in the same magnetic order, the pressure changes by +4.86 and −4.44 GPa, which is a bulk modulus of 232 GPa. Each 1% of volume changes a by 0.35%, b by 0.33% and c by 0.32%.", "The integral of the spin density's size, which is 0.89 μB per atom, changes by −3.64% when squeezed and by +3.17% when stretched, so d ln m/d ln V is 1.70. The net moment changes by −0.420 and +0.359 μB per formula unit."]}, "run_times": {"this_property": ["r²SCAN relaxation in a fixed cell, 6 runs (16 atoms, 500 k-points, spin-polarised): from 1.9 min (2 steps) to 3.1 min (3 steps) on 16 vCPUs (Intel Xeon), summing to 16 min."]}}